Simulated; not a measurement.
{"formula": "Y4N2S3", "space_group": "C2/m", "property": "band gap", "method": {"name": "HSE06, without phonons or spin–orbit coupling, but for the values that name the coupling", "program": "dft", "known_error": "In our tests on 150 semiconductors to which it gave 1 to 4 eV, HSE06 missed the measured gap by 0.3 eV on average, and was up to about 1 eV too narrow in ionic ones."}, "notes": ["Coordinates of k are in the reciprocal axes of the conventional cell."], "caution": "The crystal's structure or ground state is in some doubt; see the notes after the results.", "structure": {"cell": {"a": 12.925, "b": 3.832, "c": 9.854, "beta": 128.43}, "sites": [["Y", "4i", 0.2401, 0, 0.3518], ["Y", "4i", 0.437, 0, 0.1461], ["N", "4i", 0.3566, 0, 0.6388], ["S", "2a", 0, 0, 0], ["S", "4i", 0.1734, 0, 0.7833]], "relaxed_in": "r²SCAN", "starting_structure": "a calculated one from the Materials Project"}, "values": {"band_gap_eV": 2.34, "gap_type": "indirect", "valence_top_at": "zone-boundary point k = (1, 0, −0.5)", "conduction_bottom_at": "zone-boundary point k = (1, 0, 0)", "least_direct_gap_eV": 2.39, "least_direct_gap_at": "zone-boundary point k = (1, 0, −0.5)", "band_gap_with_spin_orbit_eV": 2.34}, "ground_state": {"method": "r²SCAN", "program": "dft", "energy_above_hull_meV_per_atom": 0, "band_gap_eV": 1.74, "magnetic_order": "none"}, "notes_on_the_results": {"notes": ["Spin–orbit coupling doesn't change the gap in r²SCAN on this structure, and so is taken not to change HSE06's.", "The remaining notes are on the crystal's structure and ground state.", "Learned potentials relaxed some other structures of this formula and put them higher, and DFT didn't calculate them, so one may still be lower."]}, "run_times": {"this_property": ["HSE06 single point with band energies (9 atoms, 60 k-points, bands at 3 k-points): 15 s on 16 vCPUs (Intel Xeon).", "r²SCAN+SOC single point with band energies (9 atoms, 48 k-points, with a search for the band edges over many further k-points): 8 s on 16 vCPUs (AMD EPYC).", "Together these used 6.1 vCPU-minutes.", "Of these, the runs added for a study of the band edges with spin–orbit coupling (methods run: r²SCAN+SOC) used 2.1 vCPU-minutes.", "A calculation may also rest on runs that weren't added for it."]}}